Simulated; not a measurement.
{"formula": "Nd4Si2O7Se3", "space_group": "I4_1/amd", "property": "band gap", "method": {"name": "HSE06, without phonons or spin–orbit coupling", "program": "our DFT code", "known_error": "In our tests on six semiconductors with 4f electrons in the core, HSE06's gap was narrower than the measured one, mostly an edge of absorption, by 0.35 eV on average and by up to 0.6."}, "notes": ["Real 4f levels can lie within the gap, and absorb light below it.", "Coordinates of k are in the reciprocal axes of the conventional cell.", "The remaining notes are on the crystal's structure and ground state.", "Nd is calculated as trivalent, with its 4f electrons held in the core, so their moment and levels are left out. Its PAW file is pslibrary's, regenerated with an added f projector that was set by agreement with VASP."], "structure": {"origin_choice": 2, "cell": {"a": 12.124, "c": 14.471}, "sites": [["Nd", "16g", 0.1723, 0.4223, 0.875], ["Nd", "16h", 0, 0.0098, 0.334], ["Si", "16h", 0, 0.1258, 0.0938], ["O", "8e", 0, 0.25, 0.1393], ["O", "16h", 0, 0.0242, 0.1695], ["O", "32i", 0.1177, 0.1093, 0.0412], ["Se", "4a", 0, 0.75, 0.125], ["Se", "4b", 0, 0.25, 0.375], ["Se", "16f", 0.3535, 0, 0]], "relaxed_in": "r²SCAN", "starting_structure": "a calculated one from the Materials Project"}, "values": {"band_gap_eV": 3.26, "gap_type": "direct", "valence_top_at": "Γ", "conduction_bottom_at": "Γ", "least_direct_gap_eV": 3.26}, "ground_state": {"method": "r²SCAN", "program": "our DFT code", "energy_above_hull_meV_per_atom": 0, "band_gap_eV": 2.84, "magnetic_order_without_4f_moments": "none"}, "notes_on_the_results": {"notes": ["The conduction bands are as low at a point near k = (0.31, 0.31, 0), to within 0.01 eV."]}, "run_times": {"this_property": ["Our DFT code, HSE06 single point with band energies (64 atoms, 2×2×2 k-mesh, bands at 2 k-points): 7.1 min on 32 vCPUs (AMD EPYC)."]}}